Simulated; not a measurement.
{"formula": "Ag2W2O7", "space_group": "P-1", "property": "point defect", "of": {"defect": "W vacancy", "site_is_one_of": [["W", "2i", 0.2321, 0.2465, 0.7239], ["W", "2i", 0.2254, 0.7906, 0.046]]}, "method": {"name": "HSE06 supercell at one k-point, with the atoms held where r²SCAN left them after a search in PBEsol, and corrected for its size", "program": "VASP 6.6.1, with our DFT code for the band gap and the permittivities, and pydefect 0.10.1 for the correction"}, "notes": ["Charges from +2 to −6 were calculated, in a supercell of 88 atoms whose images lie 10.1 Å apart. There, at one mean-value k-point, away from Γ, VASP relaxed 65 defect structures with PBEsol, and then, with r²SCAN, the best at each charge that the defect held. A relaxation stops, often at its first step in the second functional, once it is predicted to gain under 4 meV more in the first or 8 meV in the second, and that gain is counted. One that runs out of steps may have up to 50 meV left. The size correction (after Kumagai and Oba) uses a static permittivity of 10 to 21 by axis.", "The remaining notes are on the crystal's structure and ground state.", "r²SCAN puts Cu's and Ag's filled d levels too high, so such a compound's gap is typically 0.8 to 1.5 eV too narrow, and can close."], "caution": "Some of these results are doubtful; see the notes after them.", "values": {"stable_charges": null, "transition_levels": null}, "structure": {"cell": {"a": 6.014, "b": 7.084, "c": 7.605, "alpha": 72.55, "beta": 85.53, "gamma": 76.52}, "sites": [["Ag", "2i", 0.2212, 0.2132, 0.2452], ["Ag", "2i", 0.2237, 0.835, 0.539], ["W", "2i", 0.2321, 0.2465, 0.7239], ["W", "2i", 0.2254, 0.7906, 0.046], ["O", "2i", 0.0733, 0.7865, 0.2954], ["O", "2i", 0.1075, 0.1426, 1.0018], ["O", "2i", 0.1654, 0.5052, 0.6983], ["O", "2i", 0.2771, 0.5361, 0.0686], ["O", "2i", 0.2987, 0.9016, 0.8046], ["O", "2i", 0.3424, 0.2271, 0.5051], ["O", "2i", 0.482, 0.816, 0.1536]], "relaxed_in": "r²SCAN", "starting_structure": "a measured one from the Crystallography Open Database"}, "ground_state": {"method": "r²SCAN", "program": "our DFT code", "energy_above_hull_meV_per_atom": 0, "magnetic_order": "none"}, "notes_on_the_results": {"notes": ["VASP then ran HSE06 on eight of the defect's structures and on the perfect cell, with the atoms held. Those are the states that were stable in r²SCAN or might become so, and the hybrid hasn't tested any other charge. The valence-band top is the perfect cell's highest level, moved by r²SCAN's step from its k-point to the true top, and the gap of 2.9 eV is HSE06's by our DFT code. These values leave out spin–orbit coupling, which narrows the ground state's gap by 0.03 eV.", "Its levels in HSE06 aren't settled, since not every run finished soundly.", "Counting from the valence-band top, the study from r²SCAN's energies, in the same gap, has (0/−1) at 0.66 eV; (−1/−2) at 0.74 eV; (−2/−3) at 2.51 eV; (−3/−5) at 2.54 eV; (−5/−6) at 2.69 eV. Not all of that study's levels are settled.", "These further numbers aren't settled. By HSE06's own states, at 0, −1, −2, −3, −5 and −6, (0/−1) lies 0.06 eV above the valence-band top, (−1/−2) lies 0.86 eV above the valence-band top, (−2/−3) lies 0.32 eV below the conduction-band bottom, (−3/−5) lies 0.24 eV below the conduction-band bottom and (−5/−6) lies 0.20 eV inside the conduction band.", "The remaining notes are on the crystal's structure and ground state.", "The crystal's relaxation moved far from the starting structure."], "on_the_method": {"known_error": "This sort of defect wasn't checked systematically, but donors' levels deeper than 0.1 eV were 0.3 eV from measured ones on average, and anion vacancies' 0.5 eV."}}, "run_times": {"this_property": ["Our DFT code, r²SCAN single point (22 atoms, 36 k-points): 13 s on 4 vCPUs (Intel Xeon 6975P-C).", "Our DFT code, HSE06 single point with band energies (22 atoms, 36 k-points, bands at 1 k-point): 2.8 min on 16 vCPUs (AMD EPYC).", "Our DFT code, r²SCAN single point with band energies (22 atoms, 72 k-points, bands at 4 k-points): 19 s on 4 vCPUs (AMD EPYC 9R45).", "Our DFT code, r²SCAN DFPT Γ-point phonons, permittivity and Born charges with their ground state (22 atoms, 60 k-points, further k-points of its own for the field's response): 10 s on one H100 GPU.", "pydefect, finite-size charge corrections, 83 runs: 2 to 10 s each on 4 vCPUs, summing to 4.6 min.", "Its runs, timed or not, include those on the perfect crystal, and the semilocal search for the defect's structures."]}}